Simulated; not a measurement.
{"formula": "C13H8AgF3N4O3S2", "space_group": "P-1", "property": "band gap under pressure", "method": {"name": "r²SCAN+rVV10, from cells of slightly less and more volume with the shape and atoms relaxed, at 0 K", "program": "dft", "known_error": "In our tests of r²SCAN on nine mostly stiff crystals without moments, the gap's dE/d ln V was on average 1.0 eV from the measured one and its dE/dP 7 meV per GPa, though a soft crystal's error per GPa can be many times that."}, "notes": ["Its molecules, chains or layers are only weakly bound to one another, so the modulus, and any slope per GPa, is rough.", "The remaining notes are on the crystal's structure and ground state.", "r²SCAN+rVV10 puts Cu's and Ag's filled d levels too high, so such a compound's gap is typically 0.6 to 1.1 eV too narrow, and can close."], "caution": "Some of these results are doubtful; see the notes after them.", "values": {"gap_slope_with_pressure_meV_per_GPa": -58.1, "gap_slope_with_log_volume_eV": 0.9, "least_direct_gap_slope_with_log_volume_eV": 0.81, "hydrostatic_bulk_modulus_GPa": 15.5}, "structure": {"cell": {"a": 6.378, "b": 10.561, "c": 11.235, "alpha": 83.86, "beta": 90.35, "gamma": 85.07}, "sites": [["Ag", "1a", 0, 0, 0], ["Ag", "1g", 0, 0.5, 0.5], ["C", "2i", 0.0931, 0.2794, 0.0857], ["C", "2i", 0.2196, 0.636, 0.8269], ["C", "2i", 0.2346, 0.091, 0.5802], ["C", "2i", 0.2689, 0.512, 0.2744], ["C", "2i", 0.2981, 0.2181, 0.0592], ["C", "2i", 0.386, 0.2355, 0.9455], ["C", "2i", 0.3903, 0.9148, 0.8767], ["C", "2i", 0.3944, 0.5987, 0.7521], ["C", "2i", 0.3968, 0.6461, 0.6313], ["C", "2i", 0.4144, 0.1408, 0.1493], ["C", "2i", 0.4164, 0.8242, 0.0728], ["C", "2i", 0.4308, 0.3875, 0.4361], ["C", "2i", 0.4345, 0.4829, 0.2004], ["O", "2i", 0.0283, 0.1186, 0.7767], ["O", "2i", 0.1322, 0.7777, 0.4111], ["O", "2i", 0.1747, 0.3068, 0.6739], ["N", "2i", 0.0318, 0.6476, 0.9917], ["N", "2i", 0.2083, 0.6, 0.9422], ["N", "2i", 0.2652, 0.4645, 0.3903], ["N", "2i", 0.3053, 0.8984, 0.9856], ["H", "2i", 0.1321, 0.5734, 0.2401], ["H", "2i", 0.27, 0.7096, 0.5879], ["H", "2i", 0.3011, 0.2926, 0.8719], ["H", "2i", 0.2963, 0.9761, 0.8099], ["H", "2i", 0.3426, 0.8135, 0.1596], ["H", "2i", 0.3551, 0.1221, 0.2391], ["H", "2i", 0.4264, 0.5208, 0.1069], ["H", "2i", 0.423, 0.3513, 0.5297], ["S", "2i", 0.0057, 0.7358, 0.7711], ["S", "2i", 0.0551, 0.1967, 0.6638], ["F", "2i", 0.1733, 0.9726, 0.588], ["F", "2i", 0.2393, 0.1356, 0.4641], ["F", "2i", 0.4319, 0.0837, 0.6242]], "relaxed_in": "r²SCAN+rVV10", "starting_structure": "a measured one from the Crystallography Open Database"}, "ground_state": {"method": "r²SCAN+rVV10", "program": "dft", "energy_above_hull_meV_per_atom": 316, "band_gap_eV": 1.74, "magnetic_order": "none"}, "notes_on_the_results": {"notes": ["With 2% less and more volume (steps of 0.02 in ln V), and the shape and atoms relaxed, the pressure changes by +0.34 and −0.28 GPa, which is a bulk modulus of 15.5 GPa. Each 1% of volume changes a by 0.26%, b by 0.58% and c by 0.23%, and the angles too.", "The r²SCAN+rVV10 gap changes by −18 meV when squeezed and by +18 meV when stretched, so dE/d ln V is 0.90 eV and dE/dP is −58.1 meV per GPa.", "The least direct gap changes by −16 meV when squeezed and by +16 meV when stretched, so its dE/d ln V is 0.81 eV and its dE/dP is −51.9 meV per GPa.", "A slope of under 1 eV in the volume is within the method's error, so even its sign is unsure.", "The remaining notes are on the crystal's structure and ground state.", "Its volume ends 6% smaller than in the measured structure from which it began. The calculation leaves out thermal and zero-point expansion."]}, "run_times": {"this_property": ["r²SCAN+rVV10 relaxation in a fixed cell, 11 runs (68 atoms, 60 k-points): from 55 s (5 steps) to 6.4 min (9 steps) on 16 vCPUs, summing to 33 min.", "r²SCAN+rVV10 single point with band energies, 3 runs (68 atoms, bands at 37 k-points): from 20 s to 76 s (both of those: 12 k-points) on 16 vCPUs, summing to 2.2 min.", "Together these used 9.3 vCPU-hours."]}}